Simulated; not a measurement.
{"formula": "Cu2Zn3", "space_group": "Imma", "property": "relaxed structure and formation energy", "method": {"name": "r²SCAN", "program": "dft", "known_error": "On alloys and other crystals with few anions or none in our tests, it missed measured formation enthalpies by 0.05 eV per atom and volumes by 1.5% on average. Its competing phases and elements may have used any of our builds. Put on one zero, their energies agreed within 0.13 meV per atom in nine of ten, but about one magnetic run in fifty ended in another state."}, "notes": ["A learned potential took the relaxation's first steps, and DFT finished it. No distortion of lower symmetry was looked for, except any that an order of spins or orbitals brings, so the crystal may be unstable against one.", "The hull is built from a list of measured and predicted phases of these elements, in the same method. Most of those were relaxed by a learned potential and then loosely by DFT, which in a few left the potential's cell as it was.", "In our tests the cohesive energies of 22 transition metals missed by 0.4 eV per atom on average, and a compound carries its elements' errors in proportion.", "The states at the Fermi level are averaged over about 0.1 eV.", "A label such as Cu1 counts that element's sites, in the structure's order.", "The formation energy is relative to fcc Cu and hcp Zn."], "structure": {"cell": {"a": 3.897, "b": 6.234, "c": 11.212}, "sites": [["Cu", "4e", 0, 0.25, 0.1773], ["Cu", "4e", 0, 0.25, 0.4765], ["Zn", "4a", 0, 0, 0], ["Zn", "8h", 0, 0.048, 0.6721]], "relaxed_in": "r²SCAN", "before_relaxation": {"source": "a calculated one from the Alexandria database", "space_group": "C2/c", "cell": {"a": 7.379, "b": 11.596, "c": 3.89, "beta": 120.91}, "sites": [["Cu", "4e", 0, 0.2275, 0.25], ["Cu", "4e", 0, 0.9263, 0.25], ["Zn", "4c", 0.25, 0.25, 0], ["Zn", "8f", 0.2022, 0.422, 0.4612]]}}, "values": {"formation_energy_eV_per_atom": -0.054, "energy_above_hull_meV_per_atom": 70, "cohesive_energy_eV_per_atom": 2.49, "band_gap_eV": 0.0, "states_at_fermi_level_per_eV_per_atom": 0.24, "unenhanced_sommerfeld_coefficient_mJ_per_K2_per_mol_of_atoms": 0.56, "density_g_per_cm3": 7.88, "volume_Å3_per_atom": 13.62, "magnetic_order": "none", "dimensions_of_bonding": 3, "is_polar": false, "nearest_neighbours_Å": {"Cu–Zn": 2.5}, "neighbours": {"Cu1": "8 Zn (2 at 2.51, 2 at 2.53 and 4 at 2.69 Å) and 4 Cu (2 at 2.54 and 2 at 2.60 Å) [cuboctahedron]", "Cu2": "8 Zn (2 at 2.50, 4 at 2.51 and 2 at 2.53 Å) and 2 Cu at 2.60 Å", "Zn1": "6 Cu (4 at 2.51 and 2 at 2.53 Å) and 6 Zn (4 at 2.76 and 2 at 3.12 Å)", "Zn2": "5 Cu at 2.50 to 2.69 Å and 5 Zn (1 at 2.52, 2 at 2.62 and 2 at 2.76 Å)"}, "lowest_mixture_of_other_formulas": [{"formula": "Cu5Zn8", "space_group": "I-43m", "share_of_atoms": 0.958, "formation_energy_eV_per_atom": -0.126, "structure_is_from": "the Materials Project"}, {"formula": "Cu3Zn", "space_group": "Pm-3m", "share_of_atoms": 0.042, "formation_energy_eV_per_atom": -0.076, "structure_is_by_analogy": true}], "energy_above_that_mixture_meV_per_atom": 70}, "measured": ["Measured on Zn3Cu2 (phase not stated): formation enthalpy -16 kcal/mol (298 K)."], "notes_on_the_results": {"notes": ["The crystal's relaxation began in space group C2/c with 10 atoms in the primitive cell, and ended within 0.03 Å of the higher symmetry of space group Imma.", "Another structure of this formula, one from Alexandria in space group Fdd2, lies 10 meV per atom below the crystal. That structure has a formation energy of −0.064 eV per atom and 12.8 Å³ per atom, and is listed with 10 atoms in its primitive cell. On its own mesh of k-points, that structure's gap is zero in r²SCAN.", "No lower state came from starting with parallel spins."]}, "run_times": {"relaxation_and_ground_state": ["The learned potential PET-MAD, first guess at the structure, which DFT may not use (10 atoms): 14 s on 4 vCPUs (Intel Xeon).", "r²SCAN single point, 5 runs (10 atoms): from 14 s (240 k-points, light settings) to 45 s (648 k-points) on 4 vCPUs (Intel Xeon), summing to 2.1 min.", "r²SCAN relaxation, 2 runs (10 atoms): 18 s (648 k-points, 5 steps) and 34 s (300 k-points, 10 steps) on 16 vCPUs (Intel Xeon).", "r²SCAN single point with band energies (10 atoms, 320 k-points, bands at 249 k-points): 26 s on 16 vCPUs (Intel Xeon).", "Together these used 30 vCPU-minutes."]}}